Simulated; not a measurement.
{"formula": "Sn3As2S6", "space_group": "P-3", "property": "orbital make-up of the electronic states", "method": {"name": "r²SCAN+rVV10, with Löwdin's projections of the states", "program": "our DFT code", "known_error": "In our tests on 61 crystals, our DFT code and VASP agreed within 0.05 eV on a centre and 1 point on a share nine times in ten, but another choice of orbitals often changes a share by 10 to 60% of itself, and typically moves a centre by 0.1 eV, or by 0.3 for an early metal's d and 0.7 for a metal's p."}, "notes": ["Our DFT code projects the states on free atoms' orbitals, made orthogonal by Löwdin's method, and our own script averages over energy, so counts and shares are approximate.", "A shell's centre is the mean energy of the middle 80% of its filled states, over all its element's atoms, and its marks are the means around their 10% and 90% points. Its count includes its share of the bonds, so a formally empty shell has one too.", "Energies are from the valence-band top, and states are counted down to −17 eV. A shell may have gaps between its marks, so its centre is a mean and needn't be a level. Weight in a distant band can pull a mark far out, and the centre too.", "The shares of the highest filled and the lowest empty state are means over any states that are degenerate with them. Those within 0.3 eV can differ, since a flatter band nearby can outweigh that state.", "The rest of the states lies in shells that aren't named, such as most elements' outer s, or in no orbital, as between the atoms.", "These states are calculated without spin–orbit coupling, which would split Sn 5p."], "caution": "The crystal's structure or ground state is in some doubt; see the notes after the results.", "values": {"filled_shells": {"Sn 5s": {"electrons_per_atom": 1.9, "centre_eV": -6.45, "lower_mark_eV": -9.8, "upper_mark_eV": -1.5}, "Sn 5p": {"electrons_per_atom": 1.6, "centre_eV": null, "lower_mark_eV": null, "upper_mark_eV": -2.5}, "As 4s": {"electrons_per_atom": 1.7, "centre_eV": -12.17, "lower_mark_eV": -16.4, "upper_mark_eV": -4.7}, "As 4p": {"electrons_per_atom": 2.8, "centre_eV": null, "lower_mark_eV": null, "upper_mark_eV": -2.9}, "S 3p": {"electrons_per_atom": 4.5, "centre_eV": -4.06, "lower_mark_eV": -7.5, "upper_mark_eV": -1.9}}, "shares_within_0.3_eV_of_the_valence_band_top_percent": {"S 3p": 61, "Sn 5s": 24, "Sn 5p": 7, "As 4s": 4, "As 4p": 1, "the rest": 2}, "shares_within_0.3_eV_of_the_conduction_band_bottom_percent": {"Sn 5p": 47, "S 3p": 20, "As 4p": 14, "As 4s": 6, "Sn 5s": 1, "the rest": 13}, "shares_of_the_highest_filled_state_percent": {"S 3p": 65, "Sn 5s": 25, "As 4s": 4, "Sn 5p": 4, "the rest": 1}, "shares_of_the_lowest_empty_state_percent": {"Sn 5p": 54, "S 3p": 13, "As 4p": 11, "As 4s": 2, "Sn 5s": 1, "the rest": 19}}, "structure": {"cell": {"a": 6.926, "c": 6.605}, "sites": [["Sn", "1a", 0, 0, 0], ["Sn", "2d", "1/3", "2/3", 0.4071], ["As", "2d", "1/3", "2/3", 0.9042], ["S", "6g", 0.0921, 0.3578, 0.7272]], "relaxed_in": "r²SCAN+rVV10", "starting_structure": "a calculated one from the Alexandria database"}, "ground_state": {"method": "r²SCAN+rVV10", "program": "our DFT code", "energy_above_hull_meV_per_atom": 156, "magnetic_order": "none"}, "notes_on_the_results": {"notes": ["Part of Sn 5p lies far down, among the s bands, which pull its lower mark down to −14.2 eV, and can pull its centre too, which comes out at −5.63 eV, so neither is given as a value.", "Part of As 4p lies far down, among the s bands, which pull its lower mark down to −13.9 eV, and can pull its centre too, which comes out at −6.22 eV, so neither is given as a value.", "The remaining notes are on the crystal's structure and ground state.", "In r²SCAN+rVV10, a gap as narrow as this crystal's is often half the real one, or less."]}, "run_times": {"this_property": ["Our DFT code, r²SCAN+rVV10 single point with density of states (11 atoms, 5×5×5 k-mesh, 900-point k-mesh for the density of states): 23 s on 16 vCPUs (AMD EPYC)."]}}